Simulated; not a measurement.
{"material": "amorphous SiO₂/largely crystalline HfO₂ with an oxide layer of 50% La and 50% Na", "family": "dipole layers between amorphous silica and largely crystalline hafnia", "design": {"dopant": "Na", "codopant": "La", "share": 50}, "added_cations_1e14_per_cm2": {"La": 3.63, "Na": 3.63}, "method": "Learned potentials made this structure. NEP89 quenched the two films, and PET-MAD relaxed them, and then, with every mass set to 25 u, melted the middle of the stack at 5000 K, held it at 3200 K for 4.5 ps, cooled it to 1400 K in 9 ps and then to 100 K, and relaxed it. r²SCAN at 500 eV (PAW, Γ point, dipole correction) then relaxed it for up to 12 steps, towards 0.12 eV/Å. Atoms tagged 0 stayed where the potentials put them, and those tagged 2 moved as one body. The undoped stacks' and crystalline oxides' values were calculated beforehand in the DFT code, with the same PAW files. A threshold shift is the vacuum step of a blank, which is the same stack with a layer of HfO₂, less this stack's.", "check_against_measurements": "This method missed its check: for six elements, differences between mean shifts were 0.32 V off, where 0.25 was allowed and predicting no change gives 0.44. That supports a large change's direction, and not its size. The other quantities are unchecked. No measured shift was compared for Na.", "limits": "There is no silicon channel, gate metal or fixed charge, and the layer was put at the interface by hand. The potentials have no explicit long-range electrostatics. PET-MAD's energies favour large dipoles more than r²SCAN's do, so it probably exaggerates differences between layers. The slab's free faces can set its gap. The melt's height is fixed by an assumed volume for each oxide, which the added thickness mostly repeats.", "note": "This is one small glass. Its step scatters from glass to glass by 0.6 to 1.2 V, depending on the layer, so only the mean of many is a prediction. A state's shares are as the DFT code divides it among the atoms, and another division would give other shares.", "zero_of_the_shifts": "The blank only adds HfO₂ to HfO₂, which should shift nothing, yet its vacuum step lies 0.26 ± 0.05 V from that of the stack with no layer, for an unknown cause. So the zero of these shifts is unsure by about that much, and those from the blank were mostly more negative than the measured ones.", "threshold_shift_of_all_cells_V": {"mean": -1.167, "standard_error": 0.083, "cells": 125, "mean_from_the_stack_with_no_layer": -0.897}, "r2SCAN": {"vacuum_step_hafnia_less_silica_eV": -0.433, "slab_gap_eV": 4.162, "highest_filled_state_shares": {"Si": 0.0, "O": 0.95, "Hf": 0.04, "Na": 0.0, "La": 0.0}, "lowest_empty_state_shares": {"Si": 0.0, "O": 0.4, "Hf": 0.59, "Na": 0.0, "La": 0.01}, "threshold_shift_V": -1.649, "largest_force_left_eV_per_angstrom": 0.058, "dopants": {"La": {"effective_coordination_number": 5.47, "oxygen_bond_angstrom": 2.434, "share_of_its_oxygens_on_Si": 0.39, "share_of_its_oxygens_on_Hf": 0.78}, "Na": {"effective_coordination_number": 4.53, "oxygen_bond_angstrom": 2.34, "share_of_its_oxygens_on_Si": 0.61, "share_of_its_oxygens_on_Hf": 0.72}}, "Si_O_Si_bridges": 42, "oxygens_on_one_Si": 12, "O_O_bonds": 0}, "structure_from_the_learned_potentials": {"cell_angstrom": [10.5, 10.5, 29.0], "elements": "Si Si Si O O Si O Si O O O O O Si O Si O Si O O O Si O O Si O O O O O Si Si Si O Si Si O Si O O O O Si O Si O O O O O Si Si O O O Si Si O O O Si O O Si O O O O O O O O Hf O O O Hf O O O O O O O O O O O Hf Hf O O O O Hf O Hf Hf Hf Hf Hf O O O O Hf O Hf O Hf Hf O O O O Hf O O Hf O Hf Hf Hf O O Hf Hf O Hf Hf O O O O Hf O O O O O O O O O O Na La O O O O O Na O Na O La La La Na", "tags": "1000001001111010101000100000111111001100000110100011111111101111011010001222122122122221111112211121212112121222112111222112211122122121112212211111111111111111", "positions_angstrom": [[4.255, 6.307, 12.287], [4.351, 6.326, 8.948], [2.448, 8.462, 8.099], [2.838, 4.144, 6.259], [7.627, 9.33, 5.401], [5.653, 1.527, 7.848], [5.126, 0.787, 9.182], [7.677, 0.293, 6.096], [6.146, 0.677, 6.529], [8.172, 7.956, 12.453], [5.634, 2.505, 14.025], [4.139, 6.312, 10.618], [5.578, 5.819, 13.032], [7.079, 5.138, 6.201], [6.62, 1.738, 11.75], [1.261, 4.443, 6.509], [2.498, 3.632, 10.269], [0.442, 7.311, 6.45], [4.101, 9.537, 10.929], [1.574, 8.473, 6.716], [0.241, 3.421, 5.708], [9.214, 2.897, 6.024], [8.913, 5.62, 12.41], [8.537, 1.519, 5.365], [8.112, 7.9, 6.031], [5.745, 7.101, 8.79], [7.882, 7.853, 7.652], [10.353, 6.924, 7.9], [10.459, 3.962, 10.576], [3.957, 2.215, 11.961], [0.428, 7.222, 9.426], [8.241, 1.484, 11.517], [8.675, 6.842, 11.399], [1.366, 6.038, 9.986], [7.291, 6.694, 8.641], [4.309, 4.074, 6.937], [4.95, 0.048, 13.097], [5.28, 1.635, 12.724], [3.362, 9.729, 8.447], [4.557, 2.524, 7.25], [8.149, 4.062, 5.64], [8.451, 0.153, 7.513], [8.473, 1.536, 8.382], [9.946, 7.613, 10.659], [3.815, 0.04, 9.716], [7.405, 5.312, 7.793], [1.384, 8.512, 9.327], [3.285, 7.091, 8.013], [7.002, 2.208, 8.452], [9.685, 7.836, 5.597], [3.799, 9.453, 12.532], [0.038, 3.304, 12.065], [7.825, 6.422, 10.109], [4.185, 7.903, 12.919], [9.035, 2.72, 12.291], [8.62, 8.895, 16.025], [2.569, 2.25, 11.127], [8.802, 1.366, 9.973], [8.653, 0.16, 12.271], [4.376, 4.826, 8.372], [2.072, 4.618, 14.004], [2.959, 5.492, 12.92], [0.658, 4.196, 13.249], [1.224, 4.46, 9.708], [0.984, 4.418, 8.129], [2.602, 1.024, 10.09], [2.328, 9.793, 13.019], [9.368, 2.627, 7.622], [9.618, 9.824, 15.124], [7.318, 6.586, 5.467], [1.026, 5.926, 5.871], [5.529, 4.662, 6.012], [4.124, 8.218, 18.322], [3.821, 6.417, 21.813], [6.308, 1.17, 23.572], [3.821, 9.916, 21.814], [4.63, 2.992, 15.749], [6.351, 6.417, 21.615], [1.104, 6.413, 21.636], [2.524, 5.16, 19.18], [6.307, 4.668, 23.569], [3.509, 1.163, 23.632], [0.695, 3.563, 17.486], [8.748, 8.165, 23.635], [1.063, 4.663, 23.592], [6.308, 8.173, 23.565], [9.078, 2.91, 21.82], [5.584, 6.719, 17.77], [8.425, 9.707, 19.474], [5.166, 0.606, 17.896], [4.991, 7.888, 20.047], [7.104, 0.705, 19.125], [5.415, 9.286, 17.187], [6.35, 9.924, 21.611], [2.36, 6.414, 23.215], [1.57, 5.543, 15.249], [1.029, 6.599, 19.565], [6.861, 2.867, 19.201], [10.195, 1.162, 22.115], [1.528, 10.13, 19.377], [7.601, 9.915, 23.2], [8.824, 2.718, 18.446], [1.105, 9.915, 21.634], [4.342, 4.997, 15.962], [0.701, 6.306, 17.628], [2.36, 2.912, 23.215], [0.927, 10.092, 17.535], [10.192, 4.662, 22.118], [3.145, 7.197, 16.801], [7.601, 6.414, 23.202], [2.36, 9.914, 23.216], [9.077, 9.913, 21.818], [8.445, 9.605, 17.455], [1.985, 1.819, 19.368], [6.352, 2.913, 21.612], [0.147, 2.854, 19.294], [10.357, 4.748, 19.981], [4.905, 1.822, 19.691], [7.6, 2.911, 23.201], [3.508, 8.164, 23.632], [4.939, 4.666, 22.096], [2.473, 5.105, 17.047], [6.427, 6.412, 19.51], [1.105, 2.908, 21.633], [3.823, 2.915, 21.816], [8.767, 6.8, 14.153], [3.476, 3.27, 19.51], [2.282, 8.137, 19.336], [4.938, 8.168, 22.094], [4.94, 1.166, 22.095], [10.135, 0.826, 19.922], [1.064, 8.165, 23.592], [8.747, 4.661, 23.633], [7.684, 7.937, 19.564], [10.194, 8.164, 22.117], [5.128, 4.517, 19.976], [10.312, 8.359, 19.953], [4.157, 1.146, 16.269], [1.064, 1.166, 23.592], [8.75, 1.161, 23.634], [7.536, 4.831, 18.923], [9.078, 6.414, 21.823], [3.507, 4.666, 23.63], [1.157, 2.075, 11.939], [3.429, 3.33, 17.554], [7.18, 4.177, 13.172], [1.1, 8.108, 16.011], [7.972, 5.308, 15.192], [2.81, 3.319, 14.666], [9.345, 7.419, 16.235], [0.102, 7.552, 13.882], [6.085, 2.609, 17.368], [2.011, 1.605, 16.744], [3.54, 10.207, 18.725], [9.486, 0.994, 16.894], [7.41, 8.32, 15.053], [9.139, 5.01, 17.221], [0.027, 9.48, 12.703], [5.38, 6.892, 15.462], [6.987, 9.593, 13.25]]}, "structure_after_r2SCAN": {"cell_angstrom": [10.5, 10.5, 29.0], "elements": "Si Si Si O O Si O Si O O O O O Si O Si O Si O O O Si O O Si O O O O O Si Si Si O Si Si O Si O O O O Si O Si O O O O O Si Si O O O Si Si O O O Si O O Si O O O O O O O O Hf O O O Hf O O O O O O O O O O O Hf Hf O O O O Hf O Hf Hf Hf Hf Hf O O O O Hf O Hf O Hf Hf O O O O Hf O O Hf O Hf Hf Hf O O Hf Hf O Hf Hf O O O O Hf O O O O O O O O O O Na La O O O O O Na O Na O La La La Na", "tags": "1000001001111010101000100000111111001100000110100011111111101111011010001222122122122221111112211121212112121222112111222112211122122121112212211111111111111111", "positions_angstrom": [[4.308, 6.338, 12.204], [4.351, 6.326, 8.948], [2.448, 8.462, 8.099], [2.838, 4.144, 6.259], [7.627, 9.33, 5.401], [5.653, 1.527, 7.848], [5.137, 0.758, 9.173], [7.677, 0.293, 6.096], [6.146, 0.677, 6.529], [8.074, 7.9, 12.397], [5.779, 2.596, 13.8], [4.089, 6.374, 10.564], [5.668, 5.826, 12.835], [7.079, 5.138, 6.201], [6.656, 1.703, 11.566], [1.261, 4.443, 6.509], [2.491, 3.741, 10.308], [0.442, 7.311, 6.45], [3.858, 9.661, 10.976], [1.574, 8.473, 6.716], [0.241, 3.421, 5.708], [9.214, 2.897, 6.024], [9.1, 5.663, 12.309], [8.537, 1.519, 5.365], [8.112, 7.9, 6.031], [5.745, 7.101, 8.79], [7.882, 7.853, 7.652], [10.353, 6.924, 7.9], [10.433, 3.868, 10.501], [3.996, 2.177, 11.827], [0.381, 7.267, 9.42], [8.276, 1.46, 11.466], [8.674, 6.858, 11.338], [1.237, 6.06, 10.041], [7.291, 6.694, 8.641], [4.309, 4.074, 6.937], [5.037, 0.089, 13.021], [5.352, 1.662, 12.58], [3.362, 9.729, 8.447], [4.557, 2.524, 7.25], [8.149, 4.062, 5.64], [8.451, 0.153, 7.513], [8.473, 1.536, 8.382], [9.836, 7.747, 10.549], [3.767, 0.101, 9.686], [7.405, 5.312, 7.793], [1.386, 8.519, 9.328], [3.285, 7.091, 8.013], [7.002, 2.208, 8.452], [9.685, 7.836, 5.597], [3.841, 9.497, 12.601], [0.065, 3.257, 12.001], [7.826, 6.345, 10.085], [4.281, 7.935, 12.852], [9.066, 2.683, 12.279], [8.938, 9.056, 15.819], [2.59, 2.299, 11.04], [8.871, 1.363, 9.939], [8.678, 0.129, 12.198], [4.376, 4.826, 8.372], [2.164, 4.63, 13.867], [3.016, 5.51, 12.777], [0.748, 4.153, 13.137], [1.185, 4.491, 9.709], [0.984, 4.418, 8.129], [2.59, 1.176, 9.887], [2.452, 9.773, 13.328], [9.368, 2.627, 7.622], [9.916, 9.964, 14.866], [7.318, 6.586, 5.467], [1.026, 5.926, 5.871], [5.529, 4.662, 6.012], [4.412, 8.329, 18.038], [4.152, 6.555, 21.509], [6.639, 1.308, 23.268], [4.152, 10.054, 21.511], [4.886, 3.097, 15.58], [6.681, 6.555, 21.312], [1.434, 6.551, 21.332], [2.818, 5.284, 18.906], [6.638, 4.806, 23.266], [3.84, 1.301, 23.329], [0.975, 3.669, 17.204], [9.079, 8.302, 23.332], [1.394, 4.801, 23.289], [6.639, 8.311, 23.262], [9.408, 3.048, 21.517], [5.825, 6.803, 17.513], [8.718, 9.88, 19.231], [5.455, 0.704, 17.639], [5.316, 8.039, 19.75], [7.408, 0.879, 18.873], [5.717, 9.397, 16.917], [6.681, 10.062, 21.308], [2.691, 6.552, 22.912], [1.659, 5.62, 15.049], [1.32, 6.75, 19.273], [7.125, 3.023, 18.93], [10.526, 1.3, 21.812], [1.831, 10.242, 19.069], [7.932, 10.053, 22.896], [9.114, 2.868, 18.172], [1.435, 10.053, 21.331], [4.528, 5.093, 15.664], [0.995, 6.446, 17.362], [2.69, 3.05, 22.912], [1.259, 10.19, 17.219], [10.523, 4.799, 21.814], [3.426, 7.324, 16.494], [7.932, 6.552, 22.899], [2.69, 10.052, 22.912], [9.408, 10.05, 21.515], [8.769, 9.819, 17.21], [2.268, 1.926, 19.076], [6.683, 3.051, 21.309], [0.436, 2.97, 19.015], [10.653, 4.881, 19.673], [5.194, 1.956, 19.407], [7.931, 3.049, 22.898], [3.839, 8.302, 23.328], [5.27, 4.804, 21.793], [2.71, 5.208, 16.784], [6.745, 6.568, 19.226], [1.436, 3.046, 21.33], [4.154, 3.053, 21.513], [8.978, 6.923, 14.023], [3.746, 3.396, 19.254], [2.594, 8.257, 19.051], [5.269, 8.306, 21.79], [5.271, 1.304, 21.792], [10.428, 0.94, 19.617], [1.395, 8.303, 23.289], [9.078, 4.799, 23.33], [8.013, 8.077, 19.239], [10.524, 8.302, 21.814], [5.442, 4.627, 19.676], [10.632, 8.512, 19.661], [4.418, 1.236, 16.031], [1.395, 1.304, 23.289], [9.081, 1.298, 23.331], [7.835, 4.978, 18.642], [9.409, 6.552, 21.52], [3.838, 4.804, 23.327], [1.187, 2.013, 11.86], [3.69, 3.438, 17.308], [7.307, 4.284, 13.04], [1.461, 8.289, 15.639], [8.074, 5.488, 15.049], [2.926, 3.367, 14.545], [9.677, 7.582, 15.99], [0.281, 7.682, 13.542], [6.346, 2.75, 17.084], [2.275, 1.722, 16.417], [3.847, 10.316, 18.474], [9.804, 1.188, 16.567], [7.69, 8.476, 14.922], [9.469, 5.117, 17.002], [0.19, 9.623, 12.506], [5.685, 6.945, 15.234], [7.03, 9.62, 13.165]]}, "run_times": ["melt and quench of 2 cells with the learned potential PET-MAD, 64 runs (160 atoms): 2,275 to 6,032 s each on 4 vCPUs (AMD EPYC, Intel Xeon).", "r²SCAN relaxation, 125 runs (160 atoms): 146 to 963 s each on 16 vCPUs (AMD EPYC, Intel Xeon).", "HSE06 single point, 4 runs (160 atoms): 442 to 851 s each on 16 vCPUs (AMD EPYC, Intel Xeon)."]}